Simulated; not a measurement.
{"material": "amorphous SiO₂/largely crystalline HfO₂ with an oxide layer of 75% Na and 25% Mo", "family": "dipole layers between amorphous silica and largely crystalline hafnia", "design": {"dopant": "Na", "codopant": "Mo", "share": 25}, "added_cations_1e14_per_cm2": {"Mo": 1.81, "Na": 5.44}, "method": "Learned potentials made this structure. NEP89 quenched the two films, and PET-MAD relaxed them, and then, with every mass set to 25 u, melted the middle of the stack at 5000 K, held it at 3200 K for 4.5 ps, cooled it to 1400 K in 9 ps and then to 100 K, and relaxed it. r²SCAN at 500 eV (PAW, Γ point, dipole correction) then relaxed it for up to 12 steps, towards 0.12 eV/Å. Atoms tagged 0 stayed where the potentials put them, and those tagged 2 moved as one body. The undoped stacks' and crystalline oxides' values were calculated beforehand in the DFT code, with the same PAW files. A threshold shift is the vacuum step of a blank, which is the same stack with a layer of HfO₂, less this stack's.", "check_against_measurements": "This method missed its check: for six elements, differences between mean shifts were 0.32 V off, where 0.25 was allowed and predicting no change gives 0.44. That supports a large change's direction, and not its size. The other quantities are unchecked. No measured shift was compared for Mo. No measured shift was compared for Na.", "limits": "There is no silicon channel, gate metal or fixed charge, and the layer was put at the interface by hand. The potentials have no explicit long-range electrostatics. PET-MAD's energies favour large dipoles more than r²SCAN's do, so it probably exaggerates differences between layers. The slab's free faces can set its gap. The melt's height is fixed by an assumed volume for each oxide, which the added thickness mostly repeats.", "note": "This is one small glass. Its step scatters from glass to glass by 0.6 to 1.2 V, depending on the layer, so only the mean of many is a prediction. A state's shares are as the DFT code divides it among the atoms, and another division would give other shares.", "zero_of_the_shifts": "The blank only adds HfO₂ to HfO₂, which should shift nothing, yet its vacuum step lies 0.26 ± 0.05 V from that of the stack with no layer, for an unknown cause. So the zero of these shifts is unsure by about that much, and those from the blank were mostly more negative than the measured ones.", "threshold_shift_of_all_cells_V": {"mean": -1.388, "standard_error": 0.07, "cells": 127, "mean_from_the_stack_with_no_layer": -1.122}, "r2SCAN": {"vacuum_step_hafnia_less_silica_eV": -0.123, "slab_gap_eV": 2.18, "highest_filled_state_shares": {"O": 0.95, "Si": 0.0, "Hf": 0.05, "Na": 0.0, "Mo": 0.0}, "lowest_empty_state_shares": {"O": 0.39, "Si": 0.01, "Hf": 0.03, "Na": 0.01, "Mo": 0.57}, "threshold_shift_V": -0.979, "largest_force_left_eV_per_angstrom": 0.064, "dopants": {"Mo": {"effective_coordination_number": 4.23, "oxygen_bond_angstrom": 1.793, "share_of_its_oxygens_on_Si": 0.22, "share_of_its_oxygens_on_Hf": 0.44}, "Na": {"effective_coordination_number": 4.28, "oxygen_bond_angstrom": 2.411, "share_of_its_oxygens_on_Si": 0.27, "share_of_its_oxygens_on_Hf": 0.65}}, "Si_O_Si_bridges": 46, "oxygens_on_one_Si": 4, "O_O_bonds": 0}, "structure_from_the_learned_potentials": {"cell_angstrom": [10.5, 10.5, 29.0], "elements": "O Si O Si O O Si Si O Si O Si O O O O Si O O O O Si Si O O O Si O O O O O Si O O O O Si O O O O Si O O Si Si Si O O O Si O O Si O O O O O O Si Si O O O O O Si Si Si Si O O O O O Hf O Hf O Hf O O O O Hf O O O Hf O O O Hf Hf O O O O O Hf O O O Hf O O O O O Hf Hf Hf Hf Hf Hf O O Hf O O O O Hf Hf O Hf O O Hf O Hf O O O O Hf Hf Hf O O O O Na Na O O Na O O Na O O O Na Na Mo O Mo O", "tags": "11000111100000111010100001100110101010001001010000001100100111111111110012121112111122121221121111122122122212211212212221221212222211112212121111111111111111111", "positions_angstrom": [[1.761, 10.164, 13.136], [6.674, 2.21, 11.253], [5.775, 4.204, 5.599], [0.482, 7.724, 6.242], [7.397, 4.171, 7.609], [3.022, 3.722, 10.009], [5.372, 10.272, 10.784], [4.042, 7.938, 11.715], [6.212, 3.378, 12.251], [7.151, 4.893, 6.162], [1.87, 5.605, 8.478], [2.647, 4.184, 8.488], [4.549, 8.046, 6.5], [10.038, 4.964, 7.474], [6.851, 2.597, 9.7], [6.779, 5.394, 10.775], [6.245, 6.64, 9.901], [0.224, 9.252, 5.698], [7.519, 7.647, 9.758], [6.677, 8.81, 7.613], [5.512, 1.15, 11.569], [1.114, 0.074, 6.15], [10.056, 5.0, 5.842], [2.691, 8.866, 8.403], [0.391, 0.531, 7.519], [1.127, 4.301, 11.596], [2.552, 3.58, 11.559], [0.072, 7.45, 7.818], [1.223, 1.496, 5.369], [10.151, 5.823, 9.934], [0.1, 1.482, 12.188], [8.544, 4.627, 5.338], [2.707, 9.591, 9.828], [0.797, 4.043, 5.362], [2.582, 2.037, 12.008], [3.434, 2.932, 5.654], [6.764, 10.074, 9.976], [5.918, 7.465, 7.131], [4.088, 4.281, 7.752], [10.306, 6.548, 5.36], [3.408, 7.159, 12.978], [8.363, 1.619, 7.704], [0.286, 5.98, 8.498], [9.269, 3.615, 11.117], [2.669, 10.062, 6.204], [6.528, 4.94, 12.318], [9.507, 0.617, 8.326], [7.537, 9.067, 8.959], [5.611, 6.534, 8.424], [2.092, 7.518, 6.19], [8.942, 9.605, 8.431], [4.738, 3.371, 6.556], [8.031, 1.504, 11.81], [9.737, 1.308, 9.769], [7.131, 2.637, 8.093], [1.788, 3.089, 7.616], [7.856, 5.156, 13.193], [5.706, 2.26, 7.326], [6.842, 6.506, 6.194], [3.354, 5.607, 15.083], [4.16, 10.316, 9.759], [9.465, 1.99, 11.196], [3.848, 5.692, 13.581], [4.941, 7.038, 10.761], [5.438, 5.683, 13.241], [2.714, 8.381, 10.923], [5.038, 9.211, 11.999], [1.636, 0.124, 10.44], [1.557, 0.737, 12.015], [10.2, 4.943, 11.288], [1.808, 2.898, 5.978], [3.081, 8.616, 6.838], [9.919, 7.556, 14.368], [2.172, 9.061, 23.658], [0.106, 0.075, 17.858], [5.672, 9.059, 23.654], [6.847, 8.252, 18.546], [0.794, 6.99, 19.561], [9.114, 0.513, 19.969], [3.922, 2.662, 23.22], [5.467, 2.757, 19.588], [5.384, 4.227, 18.102], [3.561, 2.861, 17.883], [3.568, 5.291, 17.881], [3.925, 4.131, 21.829], [7.424, 4.13, 21.838], [9.245, 4.401, 18.008], [2.18, 6.618, 23.602], [7.311, 7.223, 14.722], [0.421, 4.134, 21.841], [7.421, 2.657, 23.224], [9.529, 8.063, 19.368], [6.04, 5.508, 19.624], [9.171, 6.617, 23.609], [7.661, 6.748, 19.578], [0.56, 1.215, 19.46], [5.728, 2.62, 16.378], [6.119, 10.312, 15.465], [5.62, 0.265, 20.068], [2.175, 3.81, 23.65], [7.426, 1.405, 21.638], [6.627, 7.39, 16.678], [3.93, 6.659, 21.644], [0.414, 1.408, 21.643], [2.147, 2.598, 19.938], [5.674, 5.248, 22.126], [0.419, 9.38, 21.844], [7.425, 6.658, 21.647], [7.412, 0.501, 17.908], [3.92, 9.379, 21.837], [9.17, 3.808, 23.658], [10.018, 6.858, 16.333], [2.035, 4.055, 18.612], [3.923, 7.91, 23.231], [3.864, 1.461, 19.504], [0.422, 7.913, 23.238], [9.172, 5.249, 22.134], [2.207, 0.115, 19.952], [5.673, 1.365, 23.59], [7.422, 7.91, 23.234], [3.921, 1.404, 21.638], [7.645, 3.314, 18.36], [7.424, 9.377, 21.84], [5.673, 6.615, 23.604], [3.034, 6.945, 16.869], [0.42, 2.661, 23.228], [0.234, 3.005, 18.305], [5.673, 10.493, 22.121], [0.424, 6.66, 21.652], [9.17, 9.061, 23.662], [2.17, 10.497, 22.127], [5.669, 3.807, 23.651], [8.865, 9.66, 18.171], [1.352, 7.633, 16.03], [0.583, 5.768, 17.917], [9.219, 5.356, 19.941], [2.17, 1.369, 23.595], [9.17, 10.497, 22.128], [7.152, 1.58, 19.514], [2.175, 5.25, 22.128], [6.067, 5.479, 16.686], [9.168, 1.366, 23.601], [8.743, 8.448, 16.573], [4.694, 7.94, 16.65], [7.348, 4.173, 15.302], [1.642, 10.072, 15.474], [9.509, 4.91, 16.017], [9.971, 6.091, 12.376], [1.201, 7.993, 12.96], [3.65, 1.075, 15.301], [4.359, 0.251, 17.836], [3.43, 3.322, 15.361], [1.957, 5.367, 20.08], [3.371, 4.4, 12.699], [2.326, 7.775, 18.64], [4.451, 8.738, 19.256], [6.931, 10.006, 13.425], [5.065, 0.918, 16.308], [8.28, 6.238, 17.698], [8.537, 6.977, 13.403], [8.062, 8.226, 12.341]]}, "structure_after_r2SCAN": {"cell_angstrom": [10.5, 10.5, 29.0], "elements": "O Si O Si O O Si Si O Si O Si O O O O Si O O O O Si Si O O O Si O O O O O Si O O O O Si O O O O Si O O Si Si Si O O O Si O O Si O O O O O O Si Si O O O O O Si Si Si Si O O O O O Hf O Hf O Hf O O O O Hf O O O Hf O O O Hf Hf O O O O O Hf O O O Hf O O O O O Hf Hf Hf Hf Hf Hf O O Hf O O O O Hf Hf O Hf O O Hf O Hf O O O O Hf Hf Hf O O O O Na Na O O Na O O Na O O O Na Na Mo O Mo O", "tags": "11000111100000111010100001100110101010001001010000001100100111111111110012121112111122121221121111122122122212211212212221221212222211112212121111111111111111111", "positions_angstrom": [[2.028, 10.291, 13.163], [6.788, 2.236, 11.271], [5.775, 4.204, 5.599], [0.482, 7.724, 6.242], [7.397, 4.171, 7.609], [3.173, 3.74, 9.965], [5.446, 10.333, 10.784], [4.167, 7.976, 11.734], [6.459, 3.413, 12.308], [7.151, 4.893, 6.162], [1.87, 5.605, 8.478], [2.647, 4.184, 8.488], [4.549, 8.046, 6.5], [10.038, 4.964, 7.474], [6.908, 2.623, 9.704], [6.895, 5.41, 10.783], [6.287, 6.616, 9.9], [0.224, 9.252, 5.698], [7.529, 7.658, 9.757], [6.677, 8.81, 7.613], [5.562, 1.232, 11.532], [1.114, 0.074, 6.15], [10.056, 5.0, 5.842], [2.691, 8.866, 8.403], [0.391, 0.531, 7.519], [1.19, 4.159, 11.35], [2.679, 3.633, 11.51], [0.072, 7.45, 7.818], [1.223, 1.496, 5.369], [10.122, 5.799, 9.923], [0.222, 1.476, 12.17], [8.544, 4.627, 5.338], [2.786, 9.6, 9.832], [0.797, 4.043, 5.362], [2.736, 2.107, 11.994], [3.434, 2.932, 5.654], [6.826, 10.118, 9.964], [5.918, 7.465, 7.131], [4.088, 4.281, 7.752], [10.306, 6.548, 5.36], [3.588, 7.247, 13.045], [8.363, 1.619, 7.704], [0.286, 5.98, 8.498], [9.298, 3.582, 11.161], [2.669, 10.062, 6.204], [6.735, 4.99, 12.356], [9.507, 0.617, 8.326], [7.537, 9.067, 8.959], [5.611, 6.534, 8.424], [2.092, 7.518, 6.19], [8.942, 9.605, 8.431], [4.738, 3.371, 6.556], [8.118, 1.44, 11.787], [9.802, 1.307, 9.754], [7.131, 2.637, 8.093], [1.788, 3.089, 7.616], [8.04, 5.301, 13.241], [5.706, 2.26, 7.326], [6.842, 6.506, 6.194], [3.714, 5.624, 15.128], [4.249, 10.297, 9.736], [9.554, 1.958, 11.201], [4.015, 5.746, 13.581], [5.005, 7.025, 10.779], [5.592, 5.714, 13.209], [2.827, 8.405, 10.944], [5.177, 9.244, 11.983], [1.753, 0.16, 10.456], [1.723, 0.813, 12.021], [10.285, 4.881, 11.249], [1.808, 2.898, 5.978], [3.081, 8.616, 6.838], [10.399, 7.472, 14.36], [3.178, 9.229, 23.702], [1.101, 0.253, 17.853], [6.679, 9.227, 23.698], [7.592, 8.303, 18.606], [1.618, 7.063, 19.609], [10.119, 0.65, 19.994], [4.929, 2.829, 23.264], [6.459, 2.894, 19.626], [6.308, 4.393, 18.209], [4.53, 3.013, 17.966], [4.479, 5.442, 17.876], [4.932, 4.299, 21.873], [8.431, 4.298, 21.882], [10.184, 4.527, 18.038], [3.187, 6.786, 23.646], [7.77, 7.535, 14.686], [1.428, 4.302, 21.885], [8.428, 2.825, 23.268], [10.404, 8.242, 19.405], [6.993, 5.627, 19.712], [10.178, 6.785, 23.653], [8.592, 6.926, 19.611], [1.555, 1.365, 19.508], [6.619, 2.727, 16.392], [6.904, 10.422, 15.482], [6.614, 0.415, 20.103], [3.182, 3.977, 23.694], [8.433, 1.572, 21.682], [7.368, 7.517, 16.743], [4.937, 6.827, 21.688], [1.421, 1.576, 21.687], [3.124, 2.749, 19.995], [6.681, 5.416, 22.17], [1.426, 9.547, 21.888], [8.432, 6.825, 21.691], [8.407, 0.62, 17.944], [4.927, 9.547, 21.881], [10.177, 3.976, 23.702], [10.802, 6.965, 16.32], [2.974, 4.201, 18.671], [4.93, 8.078, 23.275], [4.853, 1.61, 19.561], [1.428, 8.08, 23.282], [10.179, 5.417, 22.178], [3.202, 0.263, 19.994], [6.68, 1.533, 23.634], [8.429, 8.077, 23.278], [4.928, 1.572, 21.682], [8.604, 3.434, 18.397], [8.431, 9.544, 21.884], [6.68, 6.783, 23.648], [3.714, 7.068, 16.922], [1.427, 2.829, 23.272], [1.174, 3.144, 18.396], [6.68, 10.661, 22.165], [1.431, 6.828, 21.696], [10.177, 9.228, 23.706], [3.177, 10.664, 22.171], [6.676, 3.975, 23.695], [9.883, 9.835, 18.159], [2.065, 7.842, 16.005], [1.535, 5.88, 17.883], [10.257, 5.567, 19.965], [3.177, 1.537, 23.639], [10.177, 10.664, 22.172], [8.14, 1.7, 19.552], [3.182, 5.418, 22.172], [6.993, 5.577, 16.728], [10.175, 1.534, 23.645], [9.566, 8.579, 16.603], [5.422, 7.973, 16.651], [8.239, 4.108, 15.398], [2.361, 10.279, 15.51], [10.333, 4.974, 16.057], [10.249, 5.954, 12.419], [1.483, 8.182, 13.005], [4.451, 1.244, 15.368], [5.275, 0.384, 17.891], [4.392, 3.536, 15.627], [2.912, 5.528, 20.11], [3.401, 4.577, 12.613], [3.116, 7.917, 18.667], [5.248, 8.848, 19.376], [7.295, 9.822, 13.404], [5.896, 1.058, 16.336], [9.201, 6.376, 17.754], [8.951, 7.031, 13.409], [8.646, 8.258, 12.26]]}, "run_times": ["melt and quench of 2 cells with the learned potential PET-MAD, 64 runs (161 atoms): 1,928 to 7,036 s each on 4 vCPUs (AMD EPYC, Intel Xeon).", "r²SCAN relaxation, 127 runs (161 atoms): 103 to 718 s each on 16 vCPUs (AMD EPYC, Intel Xeon).", "HSE06 single point, 4 runs (161 atoms): 745 to 790 s each on 16 vCPUs (AMD EPYC, Intel Xeon)."]}